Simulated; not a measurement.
{"formula": "Re2O7", "space_group": "P2_12_12_1", "property": "relaxed structure and ground state", "method": {"name": "vdW-DF3-opt2", "program": "VASP 6.6.1", "in_general": "The crystal is relaxed with density functional theory in VASP, a plane-wave PAW code, using vdW-DF3-opt2, a nonlocal van der Waals functional, with spin. DFT starts from a learned potential's guess (PET-MAD or PET-OMat) where that lies near the starting structure, and from the starting structure too where the guess goes far. A few collinear magnetic orders are tried wherever a moment survives, and the relaxation keeps the starting symmetry unless such an order lowers it. All this is at 0 K, for perfectly ordered crystals, without zero-point energy, spin–orbit coupling or a Hubbard U. VASP gives the energies, forces and stresses, and our own optimiser moves the atoms and the cell, with the stress corrected for the finite cutoff."}, "structure": {"cell": {"a": 5.436, "b": 12.453, "c": 15.219}, "sites": [["Re", "4a", 0.0721, 0.2336, 0.1353], ["Re", "4a", 0.0733, 0.4781, 0.8715], ["Re", "4a", 0.1685, 0.028, 0.8569], ["Re", "4a", 0.1803, 0.7792, 0.1359], ["O", "4a", 0.0147, 0.2572, 0.272], ["O", "4a", 0.0203, 0.506, 0.7371], ["O", "4a", 0.024, 0.2122, 0.0259], ["O", "4a", 0.0169, 0.4455, 0.9787], ["O", "4a", 0.0492, 0.7324, 0.0414], ["O", "4a", 0.0308, 0.9859, 0.9517], ["O", "4a", 0.0563, 0.2917, 0.6547], ["O", "4a", 0.0698, 0.0453, 0.3419], ["O", "4a", 0.2282, 0.0829, 0.6272], ["O", "4a", 0.2341, 0.8349, 0.3617], ["O", "4a", 0.2367, 0.4125, 0.3801], ["O", "4a", 0.2168, 0.6241, 0.3396], ["O", "4a", 0.2183, 0.8708, 0.6617], ["O", "4a", 0.2604, 0.3441, 0.1349]], "relaxed_in": "vdW-DF3-opt2", "starting_structure": "a measured one from the Crystallography Open Database", "before_relaxation": {"space_group": "P2_12_12_1", "cell": {"a": 5.448, "b": 12.508, "c": 15.196}, "sites": [["Re", "4a", 0.0629, 0.2326, 0.1363], ["Re", "4a", 0.0656, 0.4749, 0.8697], ["Re", "4a", 0.1745, 0.0262, 0.8573], ["Re", "4a", 0.192, 0.7803, 0.1365], ["O", "4a", 0.011, 0.2522, 0.2725], ["O", "4a", 0.013, 0.5006, 0.7349], ["O", "4a", 0.017, 0.2157, 0.0273], ["O", "4a", 0.019, 0.4482, 0.9747], ["O", "4a", 0.033, 0.7372, 0.0437], ["O", "4a", 0.037, 0.9853, 0.9504], ["O", "4a", 0.042, 0.2904, 0.65], ["O", "4a", 0.079, 0.052, 0.3421], ["O", "4a", 0.217, 0.0837, 0.6313], ["O", "4a", 0.231, 0.8386, 0.3622], ["O", "4a", 0.234, 0.4191, 0.3822], ["O", "4a", 0.238, 0.6261, 0.3375], ["O", "4a", 0.245, 0.8753, 0.6628], ["O", "4a", 0.25, 0.3394, 0.1359]]}}, "values": {"volume_Å3_per_atom": 14.31, "density_g_per_cm3": 6.25, "formation_energy_eV_per_atom": -1.644, "band_gap_eV": 2.71, "least_direct_gap_eV": 2.74, "magnetic_order": "none"}, "measured": ["Measured at an unlisted temperature: a = 5.448 Å, b = 12.508 Å and c = 15.196 Å (Krebs et al., Inorganic Chemistry 8, 436, 1969; COD 4343785). The relaxed volume is 0.5% smaller. In the measured cell, the relaxed fractional coordinates put every atom within 0.16 Å of its measured place."], "notes_on_the_results": {"notes": ["Relaxed Re₂O₇: space group P2_12_12_1, 72 atoms in the primitive cell, 14.31 Å³ per atom, 6.25 g/cm³", "Neighbours: Re1 and Re2 have 6 O (3 at 1.71 to 1.78 and 3 at 2.09 to 2.13 Å) [ReO₆ octahedron, uneven bonds, angles 77 to 103°]. Re3 and Re4 have 4 O at 1.71 to 1.79 Å [ReO₄ tetrahedron, angles 106 to 113°]. O1, O2, O9, O10, O12 and O13 have 2 Re (1 at 1.77 to 1.79 and 1 at 2.09 to 2.13 Å) (144 to 153° apart). O3, O4, O5, O6, O7, O8, O11 and O14 have 1 Re at 1.71 to 1.72 Å. The shortest Re–Re distance is 3.69 Å.", "The strongest bonds, judged by their lengths, form layers, and the shortest contact between those is O–O at 2.88 Å.", "Formation energy: −1.644 eV per atom, from hcp Re (space group P6_3/mmc) and O₂ molecules.", "Magnetism: no moments survive from a start with parallel spins.", "Band gap (vdW-DF3-opt2): 2.71 eV, indirect, from Γ to the zone-boundary point k = (0, 0.5, 0). At their nearest, the two edges' k-points lie 0.25 Å⁻¹ apart. The least direct gap is 2.74 eV, at Γ. Here k is in the reciprocal axes of the conventional cell."]}, "run_times": {"this_calculation": ["The learned potential PET-MAD, first guess at the structure, which DFT may not use (72 atoms): 17 s on 4 vCPUs (Intel Xeon).", "VASP, vdW-DF3-opt2 single point (72 atoms, 6 k-points, spin-polarised, light settings): 12 min on 32 vCPUs (AMD EPYC).", "The learned potential PET-OMat, finite-difference Hessian to precondition DFT's relaxation, 2 runs (72 atoms): 26 to 27 s each on 4 vCPUs (Intel Xeon).", "VASP, vdW-DF3-opt2 relaxation, 2 runs (72 atoms): 1.8 h (6 k-points, 10 steps) and 3.5 h (20 k-points, 3 steps) on 32 vCPUs (AMD EPYC).", "VASP, vdW-DF3-opt2 single point with band energies (72 atoms, 12 k-points, bands at 54 k-points): 94 min on 32 vCPUs (AMD EPYC).", "Together these used 228 vCPU-hours."]}}